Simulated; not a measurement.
{"formula": "Li4YOsO6", "space_group": "C2", "property": "band gap", "method": {"name": "HSE06, without phonons or spin–orbit coupling", "program": "dft", "known_error": "In our one test on a magnet of a 4d or 5d metal HSE06's gap was about 2 eV wider than the measured one, and in 44 magnetic insulators of 3d metals it missed by 0.7 eV on average."}, "notes": ["Whether the gap is direct is judged in the zone of the magnetic cell, which is twice as large as the crystal's primitive cell and folds its bands.", "Excitations within a partly filled d shell can absorb light far below this gap.", "Spin–orbit coupling, which is left out, may change this gap.", "The remaining notes are on the crystal's structure and ground state.", "The magnetic orders were compared without spin–orbit coupling, which is strong on Os, and can change which is lowest.", "r²SCAN can choose the wrong magnetic order, or give one to a crystal that really has none."], "values": {"band_gap_eV": 2.86, "gap_type": "indirect", "least_direct_gap_eV": 2.93, "band_gap_with_spin_orbit_eV": null}, "structure": {"cell": {"a": 5.32, "b": 9.48, "c": 5.154, "beta": 107.57}, "sites": [["Li", "2a", 0, 0, 0], ["Li", "2a", 0, 0.2811, 0], ["Li", "2a", 0, 0.6781, 0], ["Li", "2b", 0, 0.8138, 0.5], ["Y", "2b", 0, 0.4793, 0.5], ["Os", "2b", 0, 0.1485, 0.5], ["O", "4c", 0.2128, 0.0003, 0.7351], ["O", "4c", 0.2353, 0.1508, 0.2658], ["O", "4c", 0.2238, 0.2972, 0.7356]], "relaxed_in": "r²SCAN", "starting_structure": "a calculated one from the Open Quantum Materials Database"}, "ground_state": {"method": "r²SCAN", "program": "dft", "energy_above_hull_meV_per_atom": 35, "band_gap_eV": 1.59, "band_gap_with_spin_orbit_eV": 1.37, "magnetic_order": "antiferromagnetic"}, "notes_on_the_results": {"notes": ["HSE06 with spin–orbit coupling isn't set up here for magnets. The change that the coupling makes in r²SCAN would leave a gap of 2.64 eV, but what it does to this partly filled shell there needn't hold in HSE06."]}, "run_times": {"this_property": ["HSE06 single point with band energies (24 atoms, 36 k-points, bands at 5 k-points, spin-polarised): 75 s on 16 vCPUs (Intel Xeon)."]}}